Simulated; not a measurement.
{"formula": "Mg9Si5", "space_group": "R-3c", "property": "orbital make-up of the electronic states", "method": {"name": "r²SCAN, with Löwdin's projections of the states", "program": "our DFT code", "known_error": "In our tests on 61 crystals, our DFT code and VASP agreed within 0.05 eV on a centre and 1 point on a share nine times in ten, but another choice of orbitals often changes a share by 10 to 60% of itself, and typically moves a centre by 0.1 eV, or by 0.3 for an early metal's d and 0.7 for a metal's p."}, "notes": ["Our DFT code projects the states on free atoms' orbitals, made orthogonal by Löwdin's method, and our own script averages over energy, so counts and shares are approximate.", "A shell's centre is the mean energy of the middle 80% of its filled states, over all its element's atoms, and its marks are the means around their 10% and 90% points. Its count includes its share of the bonds, so a formally empty shell has one too.", "Energies are from the Fermi level, and states are counted down to −17 eV. A shell may have gaps between its marks, so its centre is a mean and needn't be a level. Weight in a distant band can pull a mark far out, and the centre too.", "Densities of states are of both spins, and are converged to about 5%, except beside narrow peaks and in dips. Those at the Fermi level are averaged over about 0.1 eV, so beside a steep edge they take in its tail."], "caution": "Some of these results are doubtful; see the notes after them.", "structure": {"cell": {"a": 7.149, "c": 36.581}, "sites": [["Mg", "18e", 0.2536, 0, 0.25], ["Mg", "36f", 0.0369, 0.2888, 0.1372], ["Si", "6b", 0, 0, 0], ["Si", "12c", 0, 0, 0.0799], ["Si", "12c", 0, 0, 0.1933]], "relaxed_in": "r²SCAN", "starting_structure": "a calculated one from the Materials Project"}, "values": {"filled_shells": {"Si 3p": {"electrons_per_atom": 4.2, "centre_eV": -2.84, "lower_mark_eV": -5.3, "upper_mark_eV": -1.0}}, "states_at_the_fermi_level_per_eV_per_atom": 0.041, "mean_states_per_eV_per_atom_in_ranges_from_the_fermi_level": {"−1.5 to 0 eV": 0.27, "−0.3 to 0 eV": 0.049, "0 to 0.3 eV": 0.1, "0 to 1.5 eV": 0.32}, "shares_at_the_fermi_level_percent": {"Si 3p": 39, "the rest": 61}, "states_at_the_fermi_level_per_eV_per_atom_of_its_element": {"Si 3p": 0.044}}, "ground_state": {"method": "r²SCAN", "program": "our DFT code", "energy_above_hull_meV_per_atom": 91, "magnetic_order": "none"}, "notes_on_the_results": {"notes": ["Within 1.5 eV of the Fermi level the density of states, per eV and atom and averaged over about 0.1 eV, is highest (0.48) at −1.15 eV. Within 1.5 eV of the Fermi level it is lowest (0.033) at −0.05 eV.", "The rest of the states lies in shells that aren't named, such as most elements' outer s, or in no orbital, as between the atoms. At the Fermi level it is so large that the named shells are a poor description. Most metals' empty p shells aren't projected on, so their neighbours' counts and shares take in part of that weight.", "The remaining notes are on the crystal's structure and ground state.", "Another structure of this formula, one from the Materials Project in space group P6_3/m, lies 21 meV per atom below the crystal.", "The ground state's bands, in r²SCAN, touch or overlap only slightly, and that functional can close a real gap."]}, "run_times": {"this_property": ["Our DFT code, r²SCAN single point with density of states (28 atoms, 6×6×6 k-mesh, 11×11×11 k-mesh for the density of states): 2.2 min on 16 vCPUs (Intel Xeon)."]}}